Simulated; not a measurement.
{"formula": "Ti2AlN", "space_group": "P6_3/mmc", "property": "the elastic constants, and the bulk, shear and Young's moduli", "method": {"name": "small strains, starting from the crystal as relaxed in vdW-DF3-opt2", "program": "VASP 6.6.1", "run_in": "vdW-DF3-opt2", "as_run": ["VASP strained the relaxed crystal, in vdW-DF3-opt2."], "in_general": "The cell is strained slightly along each independent direction, its atoms are relaxed, and the elastic constants are read from the stresses, in the ground state's own method and magnetic order. The moduli are Hill's means for a dense polycrystal at 0 K. They say how a perfect crystal gives at first, and nothing of when it yields or breaks. Our DFT code, VASP or ABINIT gives the forces and stresses, and our own scripts fit the constants to them. Outside our DFT code they also relax the atoms, and they correct VASP's stress for its cutoff."}, "notes": ["VASP strained the relaxed crystal, in vdW-DF3-opt2."], "values": {"bulk_modulus_in_GPa": 161, "shear_modulus_in_GPa": 121, "Young's_modulus_in_GPa": 291}, "structure": {"cell": {"a": 2.977, "c": 13.562}, "sites": [["Ti", "4f", "1/3", "2/3", 0.5854], ["Al", "2c", "1/3", "2/3", 0.25], ["N", "2a", 0, 0, 0]], "relaxed_in": "vdW-DF3-opt2", "starting_structure": "a calculated one from the Materials Project"}, "notes_on_the_results": {"notes": ["Elastic constants in GPa (atoms relaxed under strains of about 2%, x along a and y in the plane of a and b): C₁₁ = 320, C₁₂ = 70.9, C₁₃ = 94.5, C₃₃ = 293, C₄₄ = 131.", "A polycrystal, by Hill's mean: bulk modulus 161 GPa, shear modulus 121 GPa, Young's modulus 291 GPa, Poisson's ratio 0.20."]}, "run_times": {"this_calculation": ["The learned potential PET-OMat, finite-difference Hessian to precondition DFT's relaxation, 4 runs (8 atoms): 10 to 12 s each on 4 vCPUs (AMD EPYC), summing to 43 s.", "VASP, vdW-DF3-opt2 relaxation in a fixed cell for the elastic constants, 4 runs (8 atoms, 2,645 k-points, 3 steps): 4.3 to 30 min each on 16 vCPUs (AMD EPYC), summing to 67 min.", "Together these used 18 vCPU-hours."]}}